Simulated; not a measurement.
{"series": "Capture at the levels of Al_Si–C_Si in β-Si₃N₄", "what_changes": "the charge", "about": "These values are gathered from the members' own records, and the series may have further members that aren't given here. A pair of members is compared in the methods that have both. The methods disagree on it if two put it in opposite orders, each by more than any stated margin, and it's otherwise too close to tell if one is within that margin. Signs are counted likewise. A percentage is null where the mean size is within the margin. Agreement between methods doesn't show that they're right.", "quantities": [{"quantity": "the level above the valence band, in eV", "methods_and_checks": ["DFT, in supercells of 120 to 224 sites, with the screened hybrid HSE06, r²SCAN with 1/ε∞ of exact exchange (DD-r²SCAN), the middle-range hybrid HISS and plain r²SCAN. Each has its own band edges and its own curves, along the line between the two charges' minima. A small v is a vacancy. HSE06's levels passed their lab check, missing 55 measured ones, mostly in Si, Ge and GaN, by 0.13 eV on average (10% of the gap), while HISS's and r²SCAN's failed it. HSE06's differences within a host missed by 0.14 eV, nearly their own mean size, its only three in oxides were about 0.4 eV too shallow, and no gate oxide or silicon nitride was checked."], "members": [{"member": "(+1/0)", "note": "Its own record has further notes. It's outside the gap in r²SCAN. The search for starts, in HSE06 or r²SCAN, met a state well under its own lowest Al_Si–C_Si(+1), at this charge or another, in which the host had rearranged further or another defect had formed. That state wasn't taken as a start.", "HSE06": 0.14, "DD-r²SCAN": 0.63, "HISS": 0.45, "r²SCAN": -0.31}, {"member": "(-1/-2)", "note": "Its own record has further notes.", "HSE06": 4.57, "DD-r²SCAN": 4.9, "HISS": 4.96, "r²SCAN": 3.82}, {"member": "(-2/-3)", "note": "Its own record has further notes.", "HSE06": 4.66, "DD-r²SCAN": 5.34, "HISS": 5.29, "r²SCAN": 4.1}], "agreement": {"margin": 0.03, "all methods": {"on_each_pair's_order": {"disagree": 0}}, "DD-r²SCAN against HSE06": {"on_each_member's_sign": {"disagree": 0}, "on_each_pair's_order": {"disagree": 0}, "mean_difference": 0.5, "mean_absolute_difference_as_percent_of_the_mean_size": 16.0, "mean_absolute_difference_in_changes_between_members_as_percent_of_their_mean_size": 7.7}, "HISS against HSE06": {"on_each_member's_sign": {"disagree": 0}, "on_each_pair's_order": {"disagree": 0}, "mean_difference": 0.443, "mean_absolute_difference_as_percent_of_the_mean_size": 14.2, "mean_absolute_difference_in_changes_between_members_as_percent_of_their_mean_size": 7.1}, "r²SCAN against HSE06": {"on_each_pair's_order": {"disagree": 0}, "mean_difference": -0.587, "mean_absolute_difference_as_percent_of_the_mean_size": 18.8, "mean_absolute_difference_in_changes_between_members_as_percent_of_their_mean_size": 6.6}}}, {"quantity": "the mean of the two charges' relaxation energies, in eV", "methods_and_checks": ["DFT, in supercells of 120 to 224 sites, with the screened hybrid HSE06, r²SCAN with 1/ε∞ of exact exchange (DD-r²SCAN), the middle-range hybrid HISS and plain r²SCAN. Each has its own band edges and its own curves, along the line between the two charges' minima. A small v is a vacancy. These missed their lab check: 20 in HSE06, mostly in GaN, were too large by 0.17 eV on average (53% of their mean), as an offset and not a factor, though changes within a host were good to 28%."], "members": [{"member": "(+1/0)", "note": "Its own record has further notes. HSE06's, DD-r²SCAN's and r²SCAN's rest on an extended curve.", "HSE06": 0.85, "DD-r²SCAN": 0.94, "HISS": 0.99}, {"member": "(-1/-2)", "note": "Its own record has further notes. HSE06's, DD-r²SCAN's, HISS's and r²SCAN's rest on an extended curve.", "HSE06": 1.69, "DD-r²SCAN": 1.89, "r²SCAN": 1.61}, {"member": "(-2/-3)", "note": "Its own record has further notes.", "HSE06": 1.83, "DD-r²SCAN": 2.02, "HISS": 2.03, "r²SCAN": 1.82}]}, {"quantity": "the classical barrier to capturing an electron, in eV, where the level is in the gap and the curves give one under 2.5", "methods_and_checks": ["DFT, in supercells of 120 to 224 sites, with the screened hybrid HSE06, r²SCAN with 1/ε∞ of exact exchange (DD-r²SCAN), the middle-range hybrid HISS and plain r²SCAN. Each has its own band edges and its own curves, along the line between the two charges' minima. A small v is a vacancy. These missed their lab check: half of 16 in HSE06 were 0.12 to 2.3 eV where the measured activation energy is under 0.09, so a high one doesn't show that the real capture is slow."], "members": [{"member": "(+1/0)", "note": "Its own record has further notes. HSE06's is over 2.5."}, {"member": "(-1/-2)", "note": "Its own record has further notes. DD-r²SCAN's rests on an extended curve.", "DD-r²SCAN": 0.05}, {"member": "(-2/-3)", "note": "Its own record has further notes.", "DD-r²SCAN": 0.04, "HISS": 0.09}]}, {"quantity": "the classical barrier to capturing a hole, in eV, where the level is in the gap and the curves give one under 2.5", "methods_and_checks": ["DFT, in supercells of 120 to 224 sites, with the screened hybrid HSE06, r²SCAN with 1/ε∞ of exact exchange (DD-r²SCAN), the middle-range hybrid HISS and plain r²SCAN. Each has its own band edges and its own curves, along the line between the two charges' minima. A small v is a vacancy. These missed their lab check: half of 16 in HSE06 were 0.12 to 2.3 eV where the measured activation energy is under 0.09, so a high one doesn't show that the real capture is slow."], "members": [{"member": "(+1/0)", "note": "Its own record has further notes. DD-r²SCAN's rests on an extended curve.", "DD-r²SCAN": 0.02, "HISS": 0.07}, {"member": "(-1/-2)", "note": "Its own record has further notes. HSE06's is not found, as too few points count."}, {"member": "(-2/-3)", "note": "Its own record has further notes. HSE06's rests on an extended curve."}]}]}